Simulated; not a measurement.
{"formula": "Rb3As2Cl9", "space_group": "P-3m1", "property": "band gap", "method": {"name": "HSE06, without phonons or spin–orbit coupling, but for the values that name the coupling", "program": "dft", "known_error": "In our tests on 150 semiconductors to which it gave 1 to 4 eV, HSE06 missed the measured gap by 0.3 eV on average, and was up to about 1 eV too narrow in ionic ones."}, "structure": {"cell": {"a": 7.143, "c": 8.752}, "sites": [["Rb", "1a", 0, 0, 0], ["Rb", "2d", "1/3", "2/3", 0.3229], ["As", "2d", "1/3", "2/3", 0.8086], ["Cl", "3e", 0.5, 0, 0], ["Cl", "6i", 0.1742, 0.8258, 0.6645]], "relaxed_in": "r²SCAN+rVV10", "starting_structure": "a calculated one, made by putting other elements into a structure from the Materials Project or the Crystallography Open Database and relaxing it with the learned potential PET-OMat"}, "values": {"band_gap_eV": 3.06, "gap_type": "direct", "valence_top_at": "Γ", "conduction_bottom_at": "Γ", "least_direct_gap_eV": 3.06, "band_gap_with_spin_orbit_eV": 3.04}, "ground_state": {"method": "r²SCAN+rVV10", "program": "dft", "energy_above_hull_meV_per_atom": 0, "band_gap_eV": 2.52, "magnetic_order": "none"}, "notes_on_the_results": {"notes": ["The gap with spin–orbit coupling is HSE06's, less the 0.02 eV that the coupling takes from the gap in r²SCAN on this structure."]}, "run_times": {"this_property": ["HSE06 single point with band energies (14 atoms, 36 k-points, bands at 3 k-points): 27 s on 16 vCPUs (AMD EPYC).", "r²SCAN single point, 2 runs (14 atoms): 5 s (36 k-points) and 11 s (135 k-points) on 4 vCPUs (AMD EPYC).", "r²SCAN single point with band energies, 3 runs (14 atoms, 36 k-points): from 6 s (bands at 11 k-points) to 9 s (bands at 14 k-points) on 4 vCPUs (AMD EPYC), summing to 24 s.", "r²SCAN+SOC single point with band energies (14 atoms, 36 k-points, with a search for the band edges over many further k-points): 13 s on 16 vCPUs (AMD EPYC).", "Together these used 13 vCPU-minutes.", "Of these, the runs added for a study of the band edges with spin–orbit coupling (methods run: r²SCAN, r²SCAN+SOC) used 6.1 vCPU-minutes.", "A calculation may also rest on runs that weren't added for it."]}}